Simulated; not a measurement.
{"formula": "La3Cu2Ga4", "space_group": "C2/m", "property": "relaxed structure and formation energy", "method": {"name": "r²SCAN", "program": "dft", "known_error": "On alloys and other crystals with few anions or none in our tests, it missed measured formation enthalpies by 0.05 eV per atom and volumes by 1.5% on average. Its competing phases and elements may have used any of our builds. Put on one zero, their energies agreed within 0.13 meV per atom in nine of ten, but about one magnetic run in fifty ended in another state."}, "notes": ["DFT took every step of the relaxation. No distortion of lower symmetry was looked for, except any that an order of spins or orbitals brings, so the crystal may be unstable against one.", "The hull is built from a list of measured and predicted phases of these elements, in the same method. Most of those were relaxed by a learned potential and then loosely by DFT, which in a few left the potential's cell as it was.", "In our tests the cohesive energies of 22 transition metals missed by 0.4 eV per atom on average, and a compound carries its elements' errors in proportion.", "The states at the Fermi level are averaged over about 0.1 eV.", "A label such as La1 counts that element's sites, in the structure's order.", "The formation energy is relative to double hcp La, fcc Cu and α-Ga."], "caution": "Some of these results are doubtful; see the notes after them.", "structure": {"cell": {"a": 10.945, "b": 4.457, "c": 8.649, "beta": 105.13}, "sites": [["La", "2a", 0, 0, 0], ["La", "4i", 0.3642, 0, 0.318], ["Cu", "4i", 0.3397, 0, 0.6746], ["Ga", "4i", 0.0977, 0, 0.4107], ["Ga", "4i", 0.2775, 0, 0.9316]], "relaxed_in": "r²SCAN", "before_relaxation": {"source": "a calculated one from the Alexandria database", "space_group": "C2/m", "cell": {"a": 10.896, "b": 4.512, "c": 8.653, "beta": 105.22}, "sites": [["La", "2a", 0, 0, 0], ["La", "4i", 0.3661, 0, 0.3159], ["Cu", "4i", 0.3372, 0, 0.6708], ["Ga", "4i", 0.0988, 0, 0.4133], ["Ga", "4i", 0.278, 0, 0.931]]}}, "values": {"formation_energy_eV_per_atom": -0.562, "energy_above_hull_meV_per_atom": 49, "cohesive_energy_eV_per_atom": 4.0, "band_gap_eV": 0.0, "states_at_fermi_level_per_eV_per_atom": 0.64, "unenhanced_sommerfeld_coefficient_mJ_per_K2_per_mol_of_atoms": 1.5, "density_g_per_cm3": 6.71, "volume_Å3_per_atom": 22.63, "magnetic_order": "none", "dimensions_of_bonding": 3, "is_polar": false, "nearest_neighbours_Å": {"Cu–Ga": 2.49, "La–Cu": 3.17, "La–Ga": 3.18}, "neighbours": {"La1": "8 Ga (6 at 3.24 and 2 at 3.43 Å) and 4 Cu at 3.66 Å", "La2": "4 Cu (3 at 3.17 and 1 at 3.22 Å), 8 Ga at 3.18 to 3.33 Å and 1 La at 3.72 Å", "Cu": "4 Ga (1 at 2.49, 2 at 2.50 and 1 at 3.01 Å) and 6 La (3 at 3.17, 1 at 3.22 and 2 at 3.66 Å)", "Ga1": "3 Cu (2 at 2.50 and 1 at 3.01 Å, the nearest two 126° apart), 1 Ga at 2.95 Å and 6 La at 3.18 to 3.43 Å", "Ga2": "1 Cu at 2.49 Å, 2 Ga at 2.66 Å and 6 La (2 at 3.21, 1 at 3.23 and 3 at 3.24 Å)"}, "shortest_distances_of_other_pairs_Å": {"Cu–Cu": 3.85}, "lowest_mixture_of_other_formulas": [{"formula": "LaGa2", "space_group": "P6/mmm", "share_of_atoms": 0.667, "formation_energy_eV_per_atom": -0.819, "structure_is_from": "the Materials Project"}, {"formula": "LaCu2", "space_group": "P6/mmm", "share_of_atoms": 0.333, "formation_energy_eV_per_atom": -0.195, "structure_is_from": "the Materials Project"}], "energy_above_that_mixture_meV_per_atom": 49, "lower_form_from_a_second_start": {"space_group": "C2/m", "cell": {"a": 11.047, "b": 4.481, "c": 8.608, "beta": 109.19}, "sites": [["La", "2a", 0, 0, 0], ["La", "4i", 0.3268, 0, 0.3488], ["Cu", "4i", 0.403, 0, 0.7318], ["Ga", "4i", 0.0304, 0, 0.363], ["Ga", "4i", 0.266, 0, 0.923]]}}, "notes_on_the_results": {"notes": ["Started from a learned potential's guess instead, DFT relaxes the crystal into another form, with space group C2/m and 22.36 Å³ per atom, which is 20 meV per atom lower.", "Neighbours in that form: La1 has 8 Ga (2 at 3.03, 2 at 3.22 and 4 at 3.32 Å), 4 Cu at 3.14 Å and 2 La at 3.86 Å. La2 has 4 Cu (1 at 3.12 and 3 at 3.28 Å), 8 Ga at 3.15 to 3.50 Å and 2 La at 3.86 Å. Cu has 3 Ga (2 at 2.57 and 1 at 2.58 Å) and 6 La (1 at 3.12, 2 at 3.14 and 3 at 3.28 Å). Ga1 has 2 Cu at 2.57 Å, 1 Ga at 2.66 Å and 6 La at 3.03 to 3.33 Å. Ga2 has 1 Cu at 2.58 Å, 2 Ga at 2.68 Å and 6 La at 3.16 to 3.50 Å [1 more Ga at 3.39 Å].", "The other values and the later notes are of the crystal, and not of that form.", "Another structure of this formula, one built by analogy with a form of Dy₃Cu₂Ga₄, in space group Cm, lies 20 meV per atom below the crystal. That structure has a formation energy of −0.581 eV per atom and 21.9 Å³ per atom, and is listed with 18 atoms in its primitive cell. On its own mesh of k-points, that structure's gap is zero in r²SCAN.", "No lower state came from starting with parallel spins."]}, "run_times": {"relaxation_and_ground_state": ["The learned potential PET-MAD, first guess at the structure, which DFT may not use (9 atoms): 12 s on 4 vCPUs (AMD EPYC).", "r²SCAN single point, 5 runs (9 atoms): from 25 s (180 k-points, light settings) to 41 s (50 k-points, spin-polarised) on 4 vCPUs (Intel Xeon), summing to 2.6 min.", "r²SCAN single point, 12 runs: from 12 s (9 atoms, 180 k-points, spin-polarised, light settings) to 46 s (18 atoms, 96 k-points, spin-polarised, light settings) on 16 vCPUs (Intel Xeon), summing to 3.9 min.", "r²SCAN relaxation, 2 runs (9 atoms, 200 k-points): 17 s (5 steps) and 30 s (7 steps) on 16 vCPUs (Intel Xeon).", "r²SCAN relaxation (9 atoms, 72 k-points, 3 steps): 19 s on 4 vCPUs (Intel Xeon).", "r²SCAN single point with band energies (9 atoms, 240 k-points, bands at 347 k-points): 23 s on 16 vCPUs (Intel Xeon).", "Together these used 94 vCPU-minutes."]}}